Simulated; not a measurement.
{"formula": "MgMoRu2", "space_group": "Fm-3m", "property": "Mössbauer parameters", "of": {"nucleus": "99Ru"}, "method": {"name": "r²SCAN", "program": "dft", "known_error": "In our tests its isomer shifts missed 11 measured ones by 0.06 mm/s on average, of a range of 1.9."}, "notes": ["The parameters are for atoms at rest. Velocities are for the γ ray of 89.4 keV.", "The isomer shift is against Ru metal, from the density at the nucleus by a straight line that is fitted to the measured shifts of 11 sites. Four of those are complex ions, which we calculated in salts of our own choice."], "values": {"sites": {"Ru": {"isomer_shift_mm_per_s": -0.13, "quadrupole_coupling_mm_per_s": 0}}}, "structure": {"cell": {"a": 6.143}, "sites": [["Mg", "4a", 0, 0, 0], ["Mo", "4b", 0.5, 0.5, 0.5], ["Ru", "8c", 0.25, 0.25, 0.25]], "relaxed_in": "r²SCAN", "starting_structure": "a calculated one from the Alexandria database"}, "ground_state": {"method": "r²SCAN", "program": "dft", "energy_above_hull_meV_per_atom": 0, "magnetic_order": "none"}, "notes_on_the_results": {"notes": ["By Löwdin's projections, Ru's d orbitals hold 7.52 electrons. These counts move charge from anions to cations, so they compare only between sites with like neighbours, and to about 0.03 electron."]}, "run_times": {"this_property": ["r²SCAN single point with electric field gradients, 2 runs (4 atoms): 9 s (19×19×19 k-mesh) and 19 s (26×26×26 k-mesh) on 4 vCPUs (AMD EPYC).", "r²SCAN single point (4 atoms, 15×15×15 k-mesh): 8 s on 4 vCPUs (AMD EPYC).", "Together these used 2.4 vCPU-minutes."]}}